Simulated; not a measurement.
{"formula": "BaSO4", "space_group": "Pnma", "property": "phonon spectrum", "method": {"name": "harmonic phonons by finite displacements in r²SCAN", "program": "The DFT code for the forces and phonopy 4.13 for the interpolation, with our own scripts for the force constants and sums", "known_error": "In our tests of r²SCAN on insulators without moments, the highest optical frequency at Γ, without any longitudinal shift, was typically 1.3% from the measured one (91 crystals) and the entropy at 298 K 1.2% (62), with nine in ten within about 6 and 4%, but one soft polar mode was 30% too low."}, "notes": ["The force constants are from frozen waves at 8 distinct wavevectors, on a superlattice that is at least 10 Å across.", "The LO–TO splitting is from Born charges and ε∞ found by perturbation theory with r²SCAN.", "The optical frequencies at Γ are without the shift of the longitudinal modes.", "The sums over the modes are given whether or not the crystal survives to each temperature, and leave out anharmonicity and thermal expansion.", "An instability between the calculated wavevectors could be missed, as could a weak one to a uniform strain.", "The Debye temperature is that of a Debye spectrum with the same mean frequency, and can lie far from the usual one, which rests on the sound waves.", "The dispersion's lines are in the reciprocal axes of the conventional cell, and run from Γ up to the wave that doubles the primitive cell. A point with * is interpolated, which is least sure for the lowest branches, and can make a real mode imaginary. At ζ = 0 the longitudinal modes have their shift for that direction.", "Wavevectors q are in the reciprocal axes of the conventional cell.", "The remaining notes are on the crystal's structure and ground state.", "The gap in r²SCAN is typically 20 to 30% too narrow, by our tests."], "caution": "The crystal's structure or ground state is in some doubt; see the notes after the results.", "structure": {"cell": {"a": 8.905, "b": 5.454, "c": 7.177}, "sites": [["Ba", "4c", 0.1845, 0.25, 0.1577], ["S", "4c", 0.0635, 0.25, 0.6906], ["O", "4c", 0.1851, 0.25, 0.5502], ["O", "4c", 0.4135, 0.25, 0.8942], ["O", "8d", 0.0807, 0.0291, 0.8115]], "relaxed_in": "r²SCAN", "starting_structure": "a calculated one from the Materials Project"}, "values": {"has_imaginary_modes": false, "highest_frequency_cm-1": 1236, "optical_frequencies_at_gamma_cm-1": [49, 50, 64, 66, 66, 73, 82, 84, 88, 95, 104, 107, 117, 122, 128, 132, 138, 143, 145, 145, 151, 153, 154, 155, 156, 171, 176, 177, 181, 186, 191, 193, 207, 442, 443, 444, 452, 452, 459, 462, 463, 594, 595, 600, 602, 608, 608, 609, 614, 622, 623, 638, 639, 978, 979, 981, 983, 1055, 1056, 1072, 1077, 1093, 1100, 1110, 1136, 1144, 1160, 1167, 1224], "highest_longitudinal_frequency_at_gamma_cm-1": 1236, "frequencies_at_zone_boundary_cm-1": {"q = (0, 0, 1/2)": [30, 30, 52, 52, 61, 61, 78, 78, 80, 80, 89, 89, 101, 101, 127, 127, 128, 128, 132, 132, 148, 148, 148, 148, 152, 152, 164, 164, 170, 170, 173, 173, 193, 193, 206, 206, 439, 439, 451, 451, 453, 453, 461, 461, 596, 596, 604, 604, 607, 607, 615, 615, 622, 622, 639, 639, 980, 980, 982, 982, 1058, 1058, 1072, 1072, 1105, 1105, 1146, 1146, 1162, 1162, 1196, 1196], "q = (1/2, 0, 0)": [38, 38, 46, 46, 57, 57, 74, 74, 81, 81, 88, 88, 97, 97, 107, 107, 119, 119, 124, 124, 144, 144, 150, 150, 155, 155, 161, 161, 176, 176, 186, 186, 189, 189, 222, 222, 442, 442, 452, 452, 453, 453, 461, 461, 595, 595, 600, 600, 608, 608, 611, 611, 630, 630, 640, 640, 978, 978, 982, 982, 1055, 1055, 1075, 1075, 1096, 1096, 1122, 1122, 1155, 1155, 1231, 1231], "q = (1/2, 0, 1/2)": [47, 47, 48, 48, 72, 72, 73, 73, 82, 82, 88, 88, 103, 103, 117, 117, 123, 123, 132, 132, 150, 150, 155, 155, 155, 155, 158, 158, 162, 162, 184, 184, 193, 193, 204, 204, 441, 441, 448, 448, 451, 451, 461, 461, 596, 596, 604, 604, 607, 607, 611, 611, 633, 633, 636, 636, 980, 980, 981, 981, 1058, 1058, 1072, 1072, 1111, 1111, 1126, 1126, 1158, 1158, 1211, 1211], "q = (0, 1/2, 1/2)": [48, 48, 59, 59, 68, 68, 81, 81, 91, 91, 95, 95, 105, 105, 111, 111, 124, 124, 140, 140, 142, 142, 163, 163, 165, 165, 169, 169, 178, 178, 183, 183, 191, 191, 192, 192, 438, 438, 444, 444, 453, 453, 471, 471, 597, 597, 600, 600, 610, 610, 618, 618, 624, 624, 632, 632, 978, 978, 979, 979, 1077, 1077, 1081, 1081, 1102, 1102, 1151, 1151, 1154, 1154, 1179, 1179], "q = (0, 1/2, 0)": [51, 51, 58, 58, 63, 63, 76, 76, 82, 82, 98, 98, 101, 101, 103, 103, 128, 128, 137, 137, 148, 148, 155, 155, 162, 162, 169, 169, 183, 183, 185, 185, 190, 190, 190, 190, 439, 439, 446, 446, 453, 453, 474, 474, 598, 598, 603, 603, 611, 611, 614, 614, 623, 623, 631, 631, 979, 979, 979, 979, 1078, 1078, 1092, 1092, 1112, 1112, 1129, 1129, 1148, 1148, 1183, 1183], "q = (1/2, 1/2, 0)": [56, 56, 56, 56, 65, 65, 65, 65, 96, 96, 96, 96, 99, 99, 99, 99, 131, 131, 131, 131, 151, 151, 151, 151, 169, 169, 169, 169, 183, 183, 183, 183, 189, 189, 189, 189, 442, 442, 442, 442, 464, 464, 464, 464, 601, 601, 601, 601, 612, 612, 612, 612, 628, 628, 628, 628, 979, 979, 979, 979, 1090, 1090, 1090, 1090, 1109, 1109, 1109, 1109, 1173, 1173, 1173, 1173], "q = (1/2, 1/2, 1/2)": [64, 64, 64, 64, 75, 75, 75, 75, 94, 94, 94, 94, 106, 106, 106, 106, 123, 123, 123, 123, 154, 154, 154, 154, 170, 170, 170, 170, 180, 180, 180, 180, 191, 191, 191, 191, 441, 441, 441, 441, 462, 462, 462, 462, 598, 598, 598, 598, 614, 614, 614, 614, 628, 628, 628, 628, 978, 978, 978, 978, 1077, 1077, 1077, 1077, 1125, 1125, 1125, 1125, 1170, 1170, 1170, 1170]}, "dispersion_cm-1": {"(ζ, 0, 0)": {"ζ = 0": [0, 0, 0, 49, 50, 64, 66, 66, 73, 82, 88, 95, 95, 106, 107, 117, 122, 128, 132, 143, 145, 145, 146, 151, 153, 154, 155, 156, 171, 177, 181, 186, 191, 193, 207, 232, 441, 443, 444, 452, 452, 459, 462, 463, 594, 595, 600, 602, 608, 608, 609, 614, 623, 638, 639, 640, 978, 979, 981, 983, 1055, 1056, 1072, 1077, 1093, 1100, 1110, 1136, 1144, 1167, 1224, 1236], "ζ = 1/4*": [21, 24, 43, 47, 52, 61, 63, 69, 78, 80, 87, 91, 99, 103, 110, 114, 122, 123, 126, 129, 144, 145, 147, 153, 154, 155, 156, 162, 172, 179, 180, 187, 190, 191, 212, 230, 441, 443, 447, 452, 452, 459, 460, 462, 595, 595, 600, 601, 608, 609, 609, 613, 625, 635, 640, 640, 978, 979, 982, 983, 1055, 1056, 1073, 1076, 1094, 1099, 1113, 1132, 1148, 1163, 1226, 1235], "ζ = 1/2": [38, 38, 46, 46, 57, 57, 74, 74, 81, 81, 88, 88, 97, 97, 107, 107, 119, 119, 124, 124, 144, 144, 150, 150, 155, 155, 161, 161, 176, 176, 186, 186, 189, 189, 222, 222, 442, 442, 452, 452, 453, 453, 461, 461, 595, 595, 600, 600, 608, 608, 611, 611, 630, 630, 640, 640, 978, 978, 982, 982, 1055, 1055, 1075, 1075, 1096, 1096, 1122, 1122, 1155, 1155, 1231, 1231]}, "(0, ζ, 0)": {"ζ = 0": [0, 0, 0, 49, 50, 66, 66, 73, 82, 84, 88, 95, 104, 107, 107, 117, 122, 128, 132, 138, 143, 145, 145, 151, 153, 154, 155, 171, 176, 177, 181, 186, 187, 191, 207, 211, 441, 443, 444, 452, 452, 459, 462, 463, 594, 600, 602, 608, 608, 609, 611, 614, 622, 623, 638, 639, 978, 979, 981, 983, 1056, 1072, 1077, 1093, 1100, 1110, 1136, 1142, 1144, 1160, 1167, 1224], "ζ = 1/4*": [25, 37, 57, 60, 60, 61, 71, 73, 79, 80, 92, 93, 99, 106, 109, 124, 126, 127, 129, 132, 146, 150, 152, 153, 159, 159, 169, 171, 173, 174, 175, 182, 192, 193, 197, 204, 440, 441, 443, 451, 457, 457, 463, 469, 595, 600, 602, 605, 607, 611, 614, 614, 622, 623, 634, 636, 978, 979, 980, 982, 1066, 1080, 1082, 1097, 1098, 1114, 1130, 1139, 1145, 1156, 1168, 1209], "ζ = 1/2": [51, 51, 58, 58, 63, 63, 76, 76, 82, 82, 98, 98, 101, 101, 103, 103, 128, 128, 137, 137, 148, 148, 155, 155, 162, 162, 169, 169, 183, 183, 185, 185, 190, 190, 190, 190, 439, 439, 446, 446, 453, 453, 474, 474, 598, 598, 603, 603, 611, 611, 614, 614, 623, 623, 631, 631, 979, 979, 979, 979, 1078, 1078, 1092, 1092, 1112, 1112, 1129, 1129, 1148, 1148, 1183, 1183]}, "(0, 0, ζ)": {"ζ = 0": [0, 0, 0, 49, 50, 64, 66, 66, 73, 82, 84, 88, 95, 104, 112, 122, 128, 132, 133, 138, 143, 145, 145, 151, 153, 154, 156, 171, 176, 177, 181, 186, 191, 193, 193, 223, 441, 443, 444, 452, 452, 459, 462, 463, 594, 595, 602, 608, 608, 609, 614, 614, 622, 623, 638, 639, 978, 980, 981, 983, 1055, 1056, 1072, 1077, 1100, 1110, 1136, 1144, 1160, 1167, 1172, 1226], "ζ = 1/4*": [14, 29, 44, 52, 54, 66, 68, 71, 77, 78, 80, 92, 97, 108, 117, 124, 128, 133, 134, 135, 143, 146, 146, 150, 153, 156, 158, 162, 173, 175, 178, 185, 189, 194, 196, 219, 440, 441, 446, 451, 452, 460, 460, 462, 595, 596, 602, 606, 607, 608, 614, 615, 622, 623, 638, 639, 979, 980, 981, 982, 1056, 1057, 1072, 1075, 1102, 1108, 1143, 1144, 1156, 1169, 1177, 1216], "ζ = 1/2": [30, 30, 52, 52, 61, 61, 78, 78, 80, 80, 89, 89, 101, 101, 127, 127, 128, 128, 132, 132, 148, 148, 148, 148, 152, 152, 164, 164, 170, 170, 173, 173, 193, 193, 206, 206, 439, 439, 451, 451, 453, 453, 461, 461, 596, 596, 604, 604, 607, 607, 615, 615, 622, 622, 639, 639, 980, 980, 982, 982, 1058, 1058, 1072, 1072, 1105, 1105, 1146, 1146, 1162, 1162, 1196, 1196]}}, "density_of_states": {"bin_width_cm-1": 100, "percent_of_modes": [17, 31, 1, 0, 11, 3, 14, 0, 0, 6, 6, 10, 1]}, "mean_frequency_cm-1": 457, "mean_frequency_by_element_cm-1": {"Ba": 93, "S": 680, "O": 492}, "debye_temperature_of_the_mean_frequency_K": 877, "widest_gap_cm-1": 338, "branch_groups": [{"branches": 36, "range_cm-1": [0, 232], "kinetic_energy_percent": {"O": 55, "Ba": 33, "S": 11}}, {"branches": 8, "range_cm-1": [438, 474], "kinetic_energy_percent": {"O": 100}}, {"branches": 12, "range_cm-1": [594, 640], "kinetic_energy_percent": {"O": 79, "S": 21}}, {"branches": 4, "range_cm-1": [978, 983], "kinetic_energy_percent": {"O": 99}}, {"branches": 12, "range_cm-1": [1055, 1236], "kinetic_energy_percent": {"O": 56, "S": 44}}], "zero_point_energy_meV_per_atom": 85.0, "vibrational_free_energy_meV_per_atom": {"50 K": 85, "100 K": 82, "200 K": 69, "298 K": 49, "600 K": -43, "1000 K": -217}, "vibrational_entropy_J_per_K_mol_atoms": {"50 K": 2.8, "100 K": 8.0, "200 K": 16.1, "298 K": 22.3, "600 K": 35.8, "1000 K": 47.4}, "isochoric_heat_capacity_J_per_K_mol_atoms": {"50 K": 5.2, "100 K": 9.6, "200 K": 13.9, "298 K": 16.9, "600 K": 21.6, "1000 K": 23.5}, "isochoric_specific_heat_at_298_K_J_per_g_K": 0.434, "mean_on_site_force_constant_N_per_m": {"Ba": 88, "S": 1233, "O": 351}, "rms_displacement_along_one_axis_at_298_K_Å": {"Ba": 0.106, "S": 0.095, "O": 0.133}, "rms_displacement_along_one_axis_at_0_K_Å": {"Ba": 0.04, "S": 0.045, "O": 0.067}, "rms_displacement_by_axis_at_298_K_Å": {"Ba": {"a": 0.092, "b": 0.122, "c": 0.101}, "S": {"a": 0.092, "b": 0.101, "c": 0.092}, "O": {"a": 0.13, "b": 0.138, "c": 0.131}}}, "measured": ["The measured heat capacity is 16.97 J/(K·mol of atoms), at 298 K, from a thermochemical table (quoted by the CRC Handbook of Chemistry and Physics, 2000).", "The measured standard entropy is 22.03 J/(K·mol of atoms), at 298 K (assessed by Robie and Hemingway, U.S. Geological Survey Bulletin 2131, 1995).", "A measured heat capacity is at constant pressure, and so tends to lie above one at constant volume. It also includes any share of the spins and of the conduction electrons.", "A measured entropy includes any share of the spins and of the conduction electrons, and what expansion adds, which a value at a fixed volume leaves out.", "Measured: heat capacity 101.8 J/(mol K) (298.15 K, evaluated compilation).", "Measured: heat capacity 101.8 J/(mol K) (barite, 298 K).", "Measured: heat capacity 104.3 J/(mol K) (barytes).", "Measured: highest zone-centre phonon 1166 cm⁻¹ (295 K, Raman spectroscopy).", "Measured: highest zone-centre phonon 1167 cm⁻¹ (Raman).", "Measured: standard entropy 132 J/(mol K) (orthorhombic).", "Measured: standard entropy 132.2 J/(mol K) (298.15 K, evaluated compilation).", "Measured: standard entropy 132.2 J/(mol K) (298 K)."], "ground_state": {"method": "r²SCAN", "program": "dft", "energy_above_hull_meV_per_atom": 0, "magnetic_order": "none"}, "notes_on_the_results": {"notes": ["The zone's boundary is listed only where a wave doubles the cell. The softest mode there has 60% of its kinetic energy on Ba and 30% on O, and moves the atoms mostly along b. O moves furthest.", "The remaining notes are on the crystal's structure and ground state.", "The crystal's relaxation began in space group P2_12_12_1 with 24 atoms in the primitive cell, and ended within 0.03 Å of the higher symmetry of space group Pnma.", "Learned potentials relaxed some other structures of this formula and put them higher, and DFT didn't calculate them, so one may still be lower."]}, "run_times": {"this_property": ["r²SCAN single point, 23 runs (24 atoms, 32 k-points): 20 to 33 s each on 4 vCPUs (AMD EPYC), summing to 10 min.", "r²SCAN single point, 70 runs (48 atoms, 16 k-points): 13 to 22 s each on 16 vCPUs (AMD EPYC), summing to 20 min.", "r²SCAN DFPT permittivity and Born charges with their ground state (24 atoms, 36 k-points, further k-points of its own for the field's response): 19 s on 16 vCPUs (AMD EPYC).", "phonopy, phonon spectrum and thermal properties from given force constants (24 atoms): 5 s on 4 vCPUs (AMD EPYC).", "phonopy, phonon density of states from given force constants (24 atoms): 3 s on 4 vCPUs (AMD EPYC).", "phonopy, phonon dispersion from given force constants (24 atoms): 2 s on 4 vCPUs (AMD EPYC).", "Together these used 6.2 vCPU-hours."]}}